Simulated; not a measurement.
{"material": "OsO₂ on Ge(111)", "family": "metallic compounds on silicon and germanium", "design": {"semiconductor": "Ge", "face": "(111)", "contact": "OsO2"}, "name": "OsO₂ on Ge(111)", "semiconductor": "Ge", "semiconductor_face": "(111)", "contact": "OsO2", "contact_structure": "relaxed from COD 9007542", "contact_space_group": "P4_2/mnm", "spin": "none, so any magnetic order is left out", "terminating_element": null, "segregated_element": null, "method": "Periodic cells of alternating semiconductor and contact, each with two interfaces and its own orientation of the contact, which takes the strain. The learned potential PET-MAD chose each cell's endings and arrangement. Our DFT code then relaxed all but the semiconductor's middle in r²SCAN (PAW, 480 eV). A barrier joins r²SCAN's Fermi level to the bulk's HSE06 band edges through the electrostatic potential in that middle, with spin–orbit coupling in the valence edge. It and the interface energy are means of the cell's two interfaces. The interface energy is against the bulk semiconductor and the strained contact, whose strain energy is the learned potential's, at the chemical potentials given, which are in the middle of any range that is left free, and against the pure element for any added atoms. That with no reservoir has each cell at the potentials that favour it least, of those that the two crystals allow. A relaxation has settled once its forces are under 0.12 eV/Å and the next step promises under 0.03 eV, or once they are under 0.35 eV/Å and two steps have gained under 0.03 eV.", "check_against_measurements": {"summary": "This method failed its comparison with measurements on such contacts. Against published barriers of 12 compound contacts on Si and Ge, half of them sputtered nitrides and most with one reading, it was 0.30 eV off (root mean square). The difference between two contacts was 0.36 eV off, which is worse than the 0.26 eV of predicting none, and had the right sign in only 7 of 18 pairs that differ by 0.2 eV or more. Three of the nitrides, including the worst miss, had an amorphous layer at the interface, which the calculation lacks, but it fails without them too. SiGe and interface energies are unchecked. So these values are this method's, and aren't known to be a real contact's.", "properties": {}}, "known_limit": "In the comparison with measurements, six of the seven contacts on Ge whose electron barriers were calculated under 0.35 eV measure 0.49 to 0.60 eV. So a low calculated electron barrier on Ge, or a high one for holes, is probably not a real contact's.", "notes": ["every interface is clean and at 0 K; the search lets the outer 3 to 4 Å of each crystal mix, which for a reactive metal can take up most or all of the contact, as that may be only 11 Å thick", "the search is short and can miss the lowest arrangement, and the barriers have no image lowering or band bending", "the k-mesh is shifted to leave out the zone's centre, so states at a band's very edge aren't sampled; a negative barrier means that the Fermi level lies in the band, and its size is rough", "VASP supplied the band edges' small steps from the k-mesh to the true extrema, and the spin–orbit shift"], "caution": "Some of these results are doubtful; see the notes after them.", "electron_barrier_eV": 0.28, "hole_barrier_eV": 0.37, "hse06_band_gap_eV": 0.65, "interface_energy_J_per_m2": -1.58, "interface_energy_with_no_reservoir_J_per_m2": -0.35, "values_are": "means over the cells", "cells_without_a_result": 0, "barrier_standard_error_eV": 0.11, "barrier_standard_error_is": "from these cells' scatter", "chemical_potentials_against_the_elements_eV": {"Ge": 0.0, "Os": -1.57, "O": -0.79}, "cells": [{"contact_face": "(101)", "contact_strains_percent": [2.9, -3.3], "area_angstrom2": 97.6, "formula": "Ge98O83Os32", "electron_barrier_eV": 0.17, "hole_barrier_eV": 0.48, "interface_energy_J_per_m2": -1.64, "k_mesh": [4, 4, 1], "largest_force_eV_per_angstrom": 0.064, "relaxation_settled": true, "thickest_mixed_layer_angstrom": 1.3, "contact_atoms": 115, "contact_atoms_over_3.6_angstrom_from_the_semiconductors": 55, "structure_from_the_learned_potential": {"lattice_angstrom": [[-2.007, 10.427, 0.0], [-8.027, -6.951, 0.0], [-0.347, -2.58, 34.882]], "species": ["O", "O", "O", "O", "O", "O", "O", "O", "Os", "Os", "Os", "Os", "Os", "Os", "Os", "Os", "O", "O", "O", "O", "O", "O", "O", "O", "O", "O", "O", "O", "O", "O", "O", "O", "Ge", "Ge", "Ge", "Ge", "Ge", "Ge", "Ge", "O", "Ge", "Ge", "Ge", "Ge", "Ge", "Ge", "Ge", "Ge", "Ge", "Ge", "Ge", "Ge", "Ge", "Ge", "Ge", "Ge", "Ge", "Ge", "Ge", "Ge", "Ge", "Ge", "Ge", "Ge", "Ge", "Ge", "Ge", "Ge", "Ge", "Ge", "Ge", "Ge", "Ge", "Ge", "Ge", "Ge", "Ge", "Ge", "Ge", "Ge", "Ge", "Ge", "Ge", "Ge", "Ge", "Ge", "Ge", "Ge", "Ge", "Ge", "Ge", "Ge", "Ge", "Ge", "Ge", "Ge", "Ge", "Ge", "Ge", "Ge", "Ge", "Ge", "Ge", "Ge", "Ge", "Ge", "Ge", "Ge", "Ge", "Ge", "Ge", "Ge", "Ge", "Ge", "Ge", "Ge", "Ge", "Ge", "Ge", "Ge", "Ge", "Ge", "Ge", "Ge", "O", "O", "Ge", "Ge", "Ge", "Ge", "Ge", "Ge", "Ge", "O", "O", "O", "O", "O", "O", "O", "O", "O", "O", "O", "O", "O", "O", "O", "O", "Os", "Os", "Os", "Os", "Os", "Os", "Os", "Os", "O", "O", "O", "O", "O", "O", "O", "O", "O", "O", "O", "O", "O", "O", "O", "O", "Os", "Os", "Os", "Os", "Os", "Os", "Os", "Os", "O", "O", "O", "O", "O", "O", "O", "O", "O", "O", "O", "O", "O", "O", "O", "O", "Os", "Os", "Os", "Os", "Os", "Os", "Os", "Os", "O", "O", "O", "O", "O", "O", "O", "O"], "cartesian_positions_angstrom": [[-1.868, 0.424, -14.344], [-6.47, -3.177, -14.344], [-3.852, 8.144, -14.344], [-7.421, 2.081, -14.308], [-7.348, 4.802, -14.294], [-2.942, 2.959, -14.264], [-6.369, -0.482, -14.285], [-2.845, 5.652, -14.234], [-3.051, -0.901, -13.586], [-4.845, -3.872, -13.562], [-8.549, 3.491, -13.519], [-5.859, 1.273, -13.521], [-1.373, 2.129, -13.487], [-7.558, -1.798, -13.472], [-4.069, 4.38, -13.445], [-2.318, 7.381, -13.444], [-4.213, -2.224, -13.135], [-9.731, 2.164, -12.718], [-4.233, 0.495, -12.736], [-5.298, 3.028, -12.65], [-0.78, 3.842, -12.619], [-5.258, 5.796, -12.597], [-8.705, -0.379, -12.553], [-7.983, -5.834, -12.563], [-5.904, -4.121, -11.95], [-3.153, 7.472, -11.672], [-2.204, -0.484, -11.687], [-7.899, 3.629, -11.62], [-3.354, 4.664, -11.585], [-2.27, 2.112, -11.58], [-6.657, -1.514, -11.542], [-6.568, 1.22, -11.533], [-0.394, -0.274, -11.357], [-6.339, 3.065, -11.131], [-1.883, 3.853, -11.073], [-3.447, 0.752, -11.106], [-4.568, 6.641, -11.063], [-7.723, -0.09, -11.042], [-5.679, -2.912, -10.746], [-3.931, -2.588, -10.702], [-2.041, 10.374, -8.802], [-6.006, 3.465, -8.673], [-3.972, 0.044, -8.666], [-4.062, 6.818, -8.637], [-1.946, 3.519, -8.592], [-8.034, 0.028, -8.576], [-6.04, -3.417, -8.435], [-8.06, 4.603, -7.882], [-2.075, 8.082, -7.863], [-1.956, 1.164, -7.826], [-5.991, 1.173, -7.807], [-3.958, -2.314, -7.769], [-3.996, 4.574, -7.777], [-8.04, -2.268, -7.737], [-8.027, -2.317, -5.325], [-2.007, 8.11, -5.325], [-6.02, 1.158, -5.325], [-8.027, 4.634, -5.325], [-2.007, 1.158, -5.325], [-4.013, 4.634, -5.325], [-4.013, -2.317, -5.325], [-6.02, -1.158, -4.506], [-8.027, 2.317, -4.506], [-4.013, 2.317, -4.506], [-6.02, 5.793, -4.506], [-8.027, -4.634, -4.506], [-2.007, 5.793, -4.506], [-2.007, -1.158, -4.506], [-6.02, -1.158, -2.048], [-8.027, 2.317, -2.048], [-4.013, 2.317, -2.048], [-6.02, 5.793, -2.048], [-8.027, -4.634, -2.048], [-2.007, 5.793, -2.048], [-2.007, -1.158, -2.048], [-4.013, 0.0, -1.229], [-6.02, 3.476, -1.229], [-2.007, 3.476, -1.229], [-4.013, 6.951, -1.229], [-6.02, -3.476, -1.229], [-8.027, 0.0, -1.229], [-2.007, 10.427, -1.229], [-4.013, 0.0, 1.229], [-6.02, 3.476, 1.229], [-2.007, 3.476, 1.229], [-4.013, 6.951, 1.229], [-6.02, -3.476, 1.229], [-8.027, 0.0, 1.229], [0.0, 0.0, 1.229], [-2.007, 1.158, 2.048], [-4.013, 4.634, 2.048], [-8.027, -2.317, 2.048], [-2.007, 8.11, 2.048], [-4.013, -2.317, 2.048], [-6.02, 1.158, 2.048], [-8.027, 4.634, 2.048], [-2.007, 1.158, 4.506], [-4.013, 4.634, 4.506], [-8.027, -2.317, 4.506], [-2.007, 8.11, 4.506], [-4.013, -2.317, 4.506], [-6.02, 1.158, 4.506], [-8.027, 4.634, 4.506], [-8.027, -4.634, 5.325], [-2.007, 5.793, 5.325], [-6.02, -1.158, 5.325], [-8.027, 2.317, 5.325], [-2.007, -1.158, 5.325], [-4.013, 2.317, 5.325], [-6.02, 5.793, 5.325], [-8.051, 2.348, 7.708], [-1.952, -1.108, 7.736], [-6.005, -1.17, 7.795], [-4.074, 2.28, 7.824], [-8.045, -4.632, 7.818], [-6.045, 5.697, 7.848], [-1.93, 5.765, 7.898], [-3.991, 6.986, 8.429], [-9.996, 3.497, 8.626], [-3.974, -0.059, 8.605], [-6.016, -3.473, 8.666], [-2.066, 3.403, 8.666], [-7.915, 0.109, 8.669], [-6.104, 3.333, 8.764], [-4.147, 7.431, 10.202], [-7.255, 0.495, 10.296], [-6.72, 2.077, 11.025], [-7.612, -6.36, 11.146], [-4.18, -0.117, 11.152], [-5.014, 4.966, 11.175], [-2.064, 3.116, 11.168], [-5.697, -3.212, 11.206], [-3.147, 8.044, 11.465], [-0.941, -0.572, 11.662], [-0.605, 2.104, 11.668], [-5.163, 1.321, 11.692], [-5.248, -1.478, 11.713], [-1.619, 7.384, 11.723], [-6.223, 6.391, 11.775], [-1.696, 4.687, 11.841], [-6.217, 3.756, 11.888], [-7.676, 2.064, 12.67], [-3.279, 0.185, 12.767], [-3.131, 2.91, 12.77], [-6.661, -3.186, 12.78], [-8.786, 4.478, 12.852], [-4.232, 5.404, 12.872], [-4.241, 8.121, 12.872], [-7.654, -0.574, 13.098], [-8.859, 0.704, 13.553], [-4.385, 1.633, 13.607], [-2.579, 4.653, 13.603], [-6.146, -1.41, 13.629], [-7.909, -4.502, 13.616], [-7.14, 3.752, 13.629], [-1.652, -0.543, 13.647], [-5.442, 6.766, 13.674], [-2.005, 9.101, 14.355], [-1.109, 1.186, 14.409], [-2.081, 6.392, 14.387], [-0.991, 3.899, 14.405], [-5.525, 3.029, 14.415], [-4.548, -2.196, 14.423], [-6.632, 5.483, 14.434], [-5.55, 0.322, 14.438], [-8.089, 1.098, 15.376], [-7.12, -4.134, 15.406], [-4.612, 7.171, 15.419], [-3.588, 1.981, 15.397], [-8.023, 3.803, 15.421], [-6.963, -1.413, 15.457], [-2.505, -0.52, 15.426], [-3.48, 4.685, 15.402], [-9.244, 2.513, 16.181], [-8.235, -2.693, 16.213], [-3.734, -1.811, 16.22], [-4.716, 3.402, 16.2], [-1.986, 1.233, 16.217], [-2.967, 6.442, 16.181], [-6.474, 0.36, 16.208], [-7.512, 5.555, 16.214], [-0.369, 0.456, 16.985], [-1.353, 5.689, 16.988], [-4.87, -0.387, 17.017], [-5.865, 4.824, 16.984], [-2.437, 8.182, 16.973], [-1.435, 2.969, 17.019], [-4.971, -3.114, 16.986], [-5.943, 2.104, 16.993], [-8.457, 2.886, 17.988], [-7.463, -2.326, 18.016], [-2.937, -1.438, 18.008], [-3.908, 3.763, 17.997], [-6.379, -4.823, 18.004], [-7.365, 0.408, 17.995], [-2.85, 1.276, 18.026], [-3.822, 6.491, 17.969], [-7.613, -6.126, 18.783], [-8.594, -0.89, 18.794], [-4.087, -0.014, 18.819], [-5.036, 5.196, 18.752], [-2.304, 3.016, 18.831], [-3.31, 8.24, 18.77], [-6.819, 2.156, 18.782], [-5.838, -3.073, 18.784], [-0.708, 2.253, 19.632], [-1.684, 7.518, 19.575], [-5.215, 1.423, 19.623], [-6.163, 6.654, 19.477], [-0.801, -0.455, 19.617], [-1.756, 4.76, 19.643], [-5.324, -1.318, 19.588], [-6.266, 3.904, 19.548]]}, "structure_relaxed_in_r2scan": {"lattice_angstrom": [[-2.007, 10.427, 0.0], [-8.027, -6.951, 0.0], [-0.379, -2.552, 34.865]], "species": ["O", "O", "O", "O", "O", "O", "O", "O", "Os", "Os", "Os", "Os", "Os", "Os", "Os", "Os", "O", "O", "O", "O", "O", "O", "O", "O", "O", "O", "O", "O", "O", "O", "O", "O", "Ge", "Ge", "Ge", "Ge", "Ge", "Ge", "Ge", "O", "Ge", "Ge", "Ge", "Ge", "Ge", "Ge", "Ge", "Ge", "Ge", "Ge", "Ge", "Ge", "Ge", "Ge", "Ge", "Ge", "Ge", "Ge", "Ge", "Ge", "Ge", "Ge", "Ge", "Ge", "Ge", "Ge", "Ge", "Ge", "Ge", "Ge", "Ge", "Ge", "Ge", "Ge", "Ge", "Ge", "Ge", "Ge", "Ge", "Ge", "Ge", "Ge", "Ge", "Ge", "Ge", "Ge", "Ge", "Ge", "Ge", "Ge", "Ge", "Ge", "Ge", "Ge", "Ge", "Ge", "Ge", "Ge", "Ge", "Ge", "Ge", "Ge", "Ge", "Ge", "Ge", "Ge", "Ge", "Ge", "Ge", "Ge", "Ge", "Ge", "Ge", "Ge", "Ge", "Ge", "Ge", "Ge", "Ge", "Ge", "Ge", "Ge", "Ge", "Ge", "O", "O", "Ge", "Ge", "Ge", "Ge", "Ge", "Ge", "Ge", "O", "O", "O", "O", "O", "O", "O", "O", "O", "O", "O", "O", "O", "O", "O", "O", "Os", "Os", "Os", "Os", "Os", "Os", "Os", "Os", "O", "O", "O", "O", "O", "O", "O", "O", "O", "O", "O", "O", "O", "O", "O", "O", "Os", "Os", "Os", "Os", "Os", "Os", "Os", "Os", "O", "O", "O", "O", "O", "O", "O", "O", "O", "O", "O", "O", "O", "O", "O", "O", "Os", "Os", "Os", "Os", "Os", "Os", "Os", "Os", "O", "O", "O", "O", "O", "O", "O", "O"], "cartesian_positions_angstrom": [[-1.851, 0.46, -14.334], [-6.431, -3.134, -14.336], [-3.815, 8.195, -14.314], [-7.396, 2.121, -14.301], [-7.339, 4.841, -14.275], [-2.9, 3.001, -14.265], [-6.344, -0.445, -14.284], [-2.825, 5.69, -14.226], [-3.021, -0.842, -13.532], [-4.826, -3.833, -13.535], [-8.514, 3.527, -13.491], [-5.856, 1.305, -13.504], [-1.337, 2.172, -13.477], [-7.514, -1.762, -13.459], [-4.034, 4.413, -13.418], [-2.295, 7.423, -13.422], [-4.152, -2.193, -13.117], [-9.678, 2.177, -12.698], [-4.222, 0.549, -12.753], [-5.249, 3.038, -12.612], [-0.733, 3.882, -12.654], [-5.232, 5.81, -12.588], [-8.694, -0.372, -12.526], [-7.977, -5.831, -12.538], [-5.898, -4.116, -11.937], [-3.132, 7.556, -11.635], [-2.246, -0.376, -11.653], [-7.859, 3.682, -11.58], [-3.35, 4.731, -11.551], [-2.19, 2.208, -11.623], [-6.651, -1.502, -11.524], [-6.569, 1.236, -11.534], [-0.43, -0.275, -11.357], [-6.314, 3.066, -11.107], [-1.835, 3.939, -11.076], [-3.479, 0.959, -11.104], [-4.508, 6.635, -11.061], [-7.704, -0.08, -11.019], [-5.662, -2.907, -10.732], [-3.91, -2.624, -10.685], [-2.074, 10.378, -8.78], [-6.016, 3.439, -8.635], [-4.004, -0.028, -8.684], [-4.071, 6.805, -8.612], [-1.97, 3.472, -8.568], [-8.045, 0.024, -8.54], [-6.054, -3.438, -8.421], [-8.075, 4.585, -7.868], [-2.092, 8.083, -7.846], [-2.011, 1.12, -7.804], [-5.977, 1.138, -7.788], [-3.969, -2.345, -7.744], [-4.001, 4.559, -7.767], [-8.057, -2.291, -7.73], [-8.027, -2.317, -5.325], [-2.007, 8.11, -5.325], [-6.02, 1.158, -5.325], [-8.027, 4.634, -5.325], [-2.007, 1.158, -5.325], [-4.013, 4.634, -5.325], [-4.013, -2.317, -5.325], [-6.02, -1.158, -4.506], [-8.027, 2.317, -4.506], [-4.013, 2.317, -4.506], [-6.02, 5.793, -4.506], [-8.027, -4.634, -4.506], [-2.007, 5.793, -4.506], [-2.007, -1.158, -4.506], [-6.02, -1.158, -2.048], [-8.027, 2.317, -2.048], [-4.013, 2.317, -2.048], [-6.02, 5.793, -2.048], [-8.027, -4.634, -2.048], [-2.007, 5.793, -2.048], [-2.007, -1.158, -2.048], [-4.013, 0.0, -1.229], [-6.02, 3.476, -1.229], [-2.007, 3.476, -1.229], [-4.013, 6.951, -1.229], [-6.02, -3.476, -1.229], [-8.027, 0.0, -1.229], [-2.007, 10.427, -1.229], [-4.013, 0.0, 1.229], [-6.02, 3.476, 1.229], [-2.007, 3.476, 1.229], [-4.013, 6.951, 1.229], [-6.02, -3.476, 1.229], [-8.027, 0.0, 1.229], [0.0, 0.0, 1.229], [-2.007, 1.158, 2.048], [-4.013, 4.634, 2.048], [-8.027, -2.317, 2.048], [-2.007, 8.11, 2.048], [-4.013, -2.317, 2.048], [-6.02, 1.158, 2.048], [-8.027, 4.634, 2.048], [-2.007, 1.158, 4.506], [-4.013, 4.634, 4.506], [-8.027, -2.317, 4.506], [-2.007, 8.11, 4.506], [-4.013, -2.317, 4.506], [-6.02, 1.158, 4.506], [-8.027, 4.634, 4.506], [-8.027, -4.634, 5.325], [-2.007, 5.793, 5.325], [-6.02, -1.158, 5.325], [-8.027, 2.317, 5.325], [-2.007, -1.158, 5.325], [-4.013, 2.317, 5.325], [-6.02, 5.793, 5.325], [-8.068, 2.363, 7.695], [-1.971, -1.146, 7.718], [-6.01, -1.196, 7.797], [-4.074, 2.274, 7.804], [-8.056, -4.671, 7.799], [-6.033, 5.667, 7.857], [-1.918, 5.758, 7.929], [-3.993, 6.96, 8.435], [-10.03, 3.462, 8.623], [-3.973, -0.072, 8.578], [-6.024, -3.514, 8.643], [-2.056, 3.374, 8.643], [-7.891, 0.127, 8.633], [-6.099, 3.304, 8.748], [-4.166, 7.495, 10.173], [-7.278, 0.513, 10.277], [-6.697, 2.078, 11.028], [-7.544, -6.386, 11.16], [-4.163, -0.122, 11.146], [-4.994, 4.975, 11.163], [-2.029, 3.088, 11.171], [-5.685, -3.228, 11.193], [-3.15, 8.053, 11.448], [-0.891, -0.576, 11.696], [-0.562, 2.092, 11.661], [-5.137, 1.324, 11.68], [-5.242, -1.484, 11.695], [-1.63, 7.374, 11.724], [-6.202, 6.388, 11.753], [-1.695, 4.686, 11.811], [-6.243, 3.773, 11.856], [-7.669, 2.065, 12.664], [-3.252, 0.197, 12.75], [-3.141, 2.915, 12.77], [-6.658, -3.192, 12.759], [-8.747, 4.486, 12.892], [-4.22, 5.398, 12.85], [-4.242, 8.128, 12.857], [-7.628, -0.569, 13.095], [-8.858, 0.696, 13.545], [-4.383, 1.628, 13.592], [-2.555, 4.646, 13.582], [-6.12, -1.428, 13.597], [-7.906, -4.515, 13.606], [-7.107, 3.747, 13.614], [-1.633, -0.552, 13.63], [-5.44, 6.766, 13.656], [-2.0, 9.086, 14.346], [-1.094, 1.177, 14.407], [-2.067, 6.377, 14.389], [-0.983, 3.888, 14.391], [-5.508, 3.027, 14.41], [-4.538, -2.183, 14.424], [-6.613, 5.478, 14.432], [-5.546, 0.312, 14.423], [-8.085, 1.096, 15.374], [-7.111, -4.128, 15.405], [-4.603, 7.183, 15.41], [-3.583, 1.984, 15.394], [-7.999, 3.802, 15.417], [-6.958, -1.41, 15.43], [-2.493, -0.51, 15.418], [-3.471, 4.695, 15.385], [-9.233, 2.524, 16.17], [-8.228, -2.683, 16.2], [-3.724, -1.8, 16.214], [-4.705, 3.415, 16.194], [-1.973, 1.245, 16.204], [-2.961, 6.455, 16.171], [-6.463, 0.369, 16.195], [-7.495, 5.565, 16.205], [-0.35, 0.489, 16.97], [-1.348, 5.709, 16.978], [-4.862, -0.363, 17.011], [-5.851, 4.851, 16.989], [-2.445, 8.213, 16.965], [-1.439, 3.001, 17.006], [-4.963, -3.092, 16.983], [-5.944, 2.126, 16.984], [-8.454, 2.911, 17.982], [-7.454, -2.299, 18.01], [-2.936, -1.411, 18.006], [-3.912, 3.796, 18.008], [-6.365, -4.793, 18.004], [-7.357, 0.437, 17.983], [-2.845, 1.303, 18.021], [-3.815, 6.514, 17.966], [-7.603, -6.086, 18.78], [-8.589, -0.851, 18.792], [-4.081, 0.031, 18.821], [-5.034, 5.239, 18.771], [-2.305, 3.059, 18.828], [-3.31, 8.28, 18.768], [-6.819, 2.195, 18.781], [-5.836, -3.028, 18.782], [-0.699, 2.303, 19.615], [-1.686, 7.558, 19.574], [-5.218, 1.461, 19.624], [-6.161, 6.711, 19.494], [-0.792, -0.41, 19.595], [-1.76, 4.799, 19.639], [-5.335, -1.266, 19.58], [-6.275, 3.947, 19.546]]}}, {"contact_face": "(101)", "contact_strains_percent": [2.9, -3.3], "area_angstrom2": 97.6, "formula": "Ge99O83Os32", "electron_barrier_eV": 0.4, "hole_barrier_eV": 0.25, "interface_energy_J_per_m2": -1.51, "rough_electron_barriers_at_the_semiconductors_upper_and_lower_faces_from_the_field_in_its_middle_eV": [0.21, 0.59], "depth_of_the_deepest_atom_whose_bonding_differs_from_the_bulks_angstrom": 4.2, "k_mesh": [4, 4, 1], "largest_force_eV_per_angstrom": 0.101, "relaxation_settled": true, "thickest_mixed_layer_angstrom": 1.8, "contact_atoms": 115, "contact_atoms_over_3.6_angstrom_from_the_semiconductors": 55, "structure_from_the_learned_potential": {"lattice_angstrom": [[-2.007, 10.427, 0.0], [-8.027, -6.951, 0.0], [-1.972, -3.831, 35.125]], "species": ["O", "O", "O", "O", "O", "O", "O", "O", "Os", "Os", "Os", "Os", "Os", "Os", "Os", "Os", "O", "O", "O", "O", "O", "O", "O", "O", "O", "O", "O", "O", "O", "O", "Ge", "O", "O", "Ge", "Ge", "Ge", "Ge", "Ge", "Ge", "O", "O", "Ge", "Ge", "Ge", "Ge", "Ge", "Ge", "Ge", "Ge", "Ge", "Ge", "Ge", "Ge", "Ge", "Ge", "Ge", "Ge", "Ge", "Ge", "Ge", "Ge", "Ge", "Ge", "Ge", "Ge", "Ge", "Ge", "Ge", "Ge", "Ge", "Ge", "Ge", "Ge", "Ge", "Ge", "Ge", "Ge", "Ge", "Ge", "Ge", "Ge", "Ge", "Ge", "Ge", "Ge", "Ge", "Ge", "Ge", "Ge", "Ge", "Ge", "Ge", "Ge", "Ge", "Ge", "Ge", "Ge", "Ge", "Ge", "Ge", "Ge", "Ge", "Ge", "Ge", "Ge", "Ge", "Ge", "Ge", "Ge", "Ge", "Ge", "Ge", "Ge", "Ge", "Ge", "Ge", "Ge", "Ge", "Ge", "Ge", "Ge", "Ge", "Ge", "Ge", "Ge", "O", "Ge", "Ge", "Ge", "Ge", "Ge", "Ge", "Ge", "Ge", "O", "O", "O", "O", "O", "O", "O", "O", "O", "O", "O", "O", "O", "O", "O", "O", "Os", "Os", "Os", "Os", "Os", "Os", "Os", "Os", "O", "O", "O", "O", "O", "O", "O", "O", "O", "O", "O", "O", "O", "O", "O", "O", "Os", "Os", "Os", "Os", "Os", "Os", "Os", "Os", "O", "O", "O", "O", "O", "O", "O", "O", "O", "O", "O", "O", "O", "O", "O", "O", "Os", "Os", "Os", "Os", "Os", "Os", "Os", "Os", "O", "O", "O", "O", "O", "O", "O", "O"], "cartesian_positions_angstrom": [[-6.577, 5.082, -14.586], [-3.882, 4.654, -14.59], [-8.058, 0.716, -14.571], [-2.43, 9.004, -14.585], [-5.397, 0.273, -14.575], [-1.55, 3.38, -14.556], [-6.962, -4.042, -14.561], [-3.083, -1.0, -14.623], [-6.554, 1.616, -13.749], [-6.311, -5.697, -13.748], [-3.302, 2.983, -13.755], [-1.774, 7.366, -13.729], [-5.03, 6.028, -13.761], [-4.785, -1.435, -13.753], [-8.045, -2.675, -13.669], [-1.586, -0.046, -13.768], [-5.121, 2.72, -12.926], [-4.073, -3.014, -13.115], [-7.513, 3.151, -12.822], [-3.408, 6.684, -12.872], [-6.412, -2.077, -12.734], [-2.594, 1.389, -13.148], [0.048, 0.606, -12.826], [-0.903, 5.885, -12.684], [-6.718, 0.738, -12.023], [-4.348, -0.582, -12.183], [-8.12, -3.482, -11.743], [-2.807, 3.751, -11.935], [-5.77, -5.022, -11.901], [-1.687, -0.869, -11.89], [-6.137, 3.834, -11.811], [-1.424, 8.218, -11.803], [-5.075, 5.254, -11.817], [-6.305, -3.417, -11.304], [-8.128, 0.039, -11.301], [-3.198, 5.528, -11.313], [-2.0, 9.916, -11.288], [-1.624, 2.556, -11.067], [-3.273, -1.371, -10.98], [-6.275, 3.161, -10.237], [-3.362, 0.135, -9.99], [-6.025, -3.408, -8.704], [-4.044, 6.991, -8.933], [-3.967, -2.366, -7.775], [-8.024, -0.014, -8.72], [-2.01, 3.505, -8.693], [-10.022, 3.447, -8.69], [-5.998, 3.484, -8.486], [-3.904, 0.033, -8.306], [-8.048, -2.307, -7.837], [-2.049, 8.063, -7.87], [-8.047, 4.677, -7.851], [-3.972, 4.735, -7.816], [-6.034, 1.145, -7.788], [-1.906, 1.257, -7.702], [-8.027, -2.317, -5.325], [-2.007, 8.11, -5.325], [-6.02, 1.158, -5.325], [-8.027, 4.634, -5.325], [-2.007, 1.158, -5.325], [-4.013, 4.634, -5.325], [-4.013, -2.317, -5.325], [-6.02, -1.158, -4.506], [-8.027, 2.317, -4.506], [-4.013, 2.317, -4.506], [-6.02, 5.793, -4.506], [-8.027, -4.634, -4.506], [-2.007, 5.793, -4.506], [-2.007, -1.158, -4.506], [-6.02, -1.158, -2.048], [-8.027, 2.317, -2.048], [-4.013, 2.317, -2.048], [-6.02, 5.793, -2.048], [-8.027, -4.634, -2.048], [-2.007, 5.793, -2.048], [-2.007, -1.158, -2.048], [-4.013, 0.0, -1.229], [-6.02, 3.476, -1.229], [-2.007, 3.476, -1.229], [-4.013, 6.951, -1.229], [-6.02, -3.476, -1.229], [-8.027, 0.0, -1.229], [-2.007, 10.427, -1.229], [-4.013, 0.0, 1.229], [-6.02, 3.476, 1.229], [-2.007, 3.476, 1.229], [-4.013, 6.951, 1.229], [-6.02, -3.476, 1.229], [-8.027, 0.0, 1.229], [0.0, 0.0, 1.229], [-2.007, 1.158, 2.048], [-4.013, 4.634, 2.048], [-8.027, -2.317, 2.048], [-2.007, 8.11, 2.048], [-4.013, -2.317, 2.048], [-6.02, 1.158, 2.048], [-8.027, 4.634, 2.048], [-2.007, 1.158, 4.506], [-4.013, 4.634, 4.506], [-8.027, -2.317, 4.506], [-2.007, 8.11, 4.506], [-4.013, -2.317, 4.506], [-6.02, 1.158, 4.506], [-8.027, 4.634, 4.506], [-8.027, -4.634, 5.325], [-2.007, 5.793, 5.325], [-6.02, -1.158, 5.325], [-8.027, 2.317, 5.325], [-2.007, -1.158, 5.325], [-4.013, 2.317, 5.325], [-6.02, 5.793, 5.325], [-4.031, 2.372, 7.716], [-6.08, -1.17, 7.799], [-2.052, -1.217, 7.784], [-8.005, 2.324, 7.817], [-2.066, 5.782, 7.814], [-8.01, -4.658, 7.846], [-6.013, 5.712, 7.84], [-4.071, 0.071, 8.468], [-8.093, 0.022, 8.614], [-2.053, 10.36, 8.6], [-2.006, 3.427, 8.636], [-4.053, 6.923, 8.709], [-6.032, -3.469, 8.718], [-5.986, 3.363, 8.812], [-4.259, 0.371, 10.261], [-5.3, 1.728, 11.017], [-3.339, -1.536, 11.113], [-3.744, 5.942, 11.105], [-2.113, 2.854, 11.14], [-8.482, 0.131, 11.141], [-0.196, -0.022, 11.136], [-6.953, 4.621, 11.172], [-6.598, -2.79, 11.184], [-7.945, -1.536, 11.646], [-1.484, 1.205, 11.656], [-2.227, 6.918, 11.675], [-3.836, 2.64, 11.711], [-8.796, 4.386, 11.714], [-5.198, -1.819, 11.717], [-4.949, 7.163, 11.836], [-6.504, 2.993, 11.891], [-5.705, 0.841, 12.685], [-2.674, 9.521, 12.708], [-1.893, 3.748, 12.742], [-8.376, 1.101, 12.748], [-7.182, -3.544, 12.794], [-3.362, -0.632, 12.817], [-6.894, 5.48, 12.879], [-4.192, 5.156, 12.91], [-5.178, -0.887, 13.57], [-2.17, 7.778, 13.576], [-8.429, -2.182, 13.593], [-1.929, 0.432, 13.598], [-6.926, 2.152, 13.618], [-3.702, 3.446, 13.632], [-6.691, -5.262, 13.641], [-5.415, 6.499, 13.66], [-6.979, -1.161, 14.369], [-1.66, 6.089, 14.378], [-0.475, 1.44, 14.392], [-3.172, 1.744, 14.389], [-4.668, -2.575, 14.401], [-3.959, 7.524, 14.397], [-8.187, 3.467, 14.406], [-5.484, 3.151, 14.43], [-5.109, -0.006, 15.359], [-6.61, -4.372, 15.406], [-3.597, 4.307, 15.418], [-2.099, 8.666, 15.363], [-7.43, 1.395, 15.394], [-0.892, 4.028, 15.377], [-5.907, 5.76, 15.436], [-2.394, -0.316, 15.375], [-2.142, 5.351, 16.188], [-3.654, 1.002, 16.18], [-8.684, 2.727, 16.191], [-5.159, -3.33, 16.196], [-6.905, -0.296, 16.184], [-8.424, -4.632, 16.191], [-5.406, 4.047, 16.209], [-3.898, 8.406, 16.182], [-6.401, -2.002, 16.988], [-7.92, -6.353, 16.983], [-4.883, 2.342, 16.989], [-3.38, 6.696, 16.983], [-8.704, -0.584, 16.99], [-2.194, 2.023, 16.991], [-7.215, 3.751, 16.986], [-3.697, -2.302, 16.989], [-6.824, 0.59, 17.98], [-8.339, -3.766, 17.987], [-5.33, 4.933, 17.986], [-1.833, -1.15, 17.976], [-9.177, 1.994, 17.978], [-2.626, 4.608, 17.988], [-5.645, -4.079, 17.971], [-4.131, 0.277, 17.977], [-3.866, 5.953, 18.778], [-5.357, 1.612, 18.777], [-0.388, -0.145, 18.782], [-6.878, -2.751, 18.78], [-8.626, 0.301, 18.78], [-2.107, 2.899, 18.793], [-7.137, 4.646, 18.76], [-3.619, -1.413, 18.785], [-8.108, -1.403, 19.608], [-1.592, 1.207, 19.634], [-6.601, 2.95, 19.568], [-5.104, 7.302, 19.573], [-2.407, 6.966, 19.595], [-3.898, 2.621, 19.624], [-8.946, 4.342, 19.544], [-5.432, -1.699, 19.561]]}, "structure_relaxed_in_r2scan": {"lattice_angstrom": [[-2.007, 10.427, 0.0], [-8.027, -6.951, 0.0], [-2.025, -3.799, 35.126]], "species": ["O", "O", "O", "O", "O", "O", "O", "O", "Os", "Os", "Os", "Os", "Os", "Os", "Os", "Os", "O", "O", "O", "O", "O", "O", "O", "O", "O", "O", "O", "O", "O", "O", "Ge", "O", "O", "Ge", "Ge", "Ge", "Ge", "Ge", "Ge", "O", "O", "Ge", "Ge", "Ge", "Ge", "Ge", "Ge", "Ge", "Ge", "Ge", "Ge", "Ge", "Ge", "Ge", "Ge", "Ge", "Ge", "Ge", "Ge", "Ge", "Ge", "Ge", "Ge", "Ge", "Ge", "Ge", "Ge", "Ge", "Ge", "Ge", "Ge", "Ge", "Ge", "Ge", "Ge", "Ge", "Ge", "Ge", "Ge", "Ge", "Ge", "Ge", "Ge", "Ge", "Ge", "Ge", "Ge", "Ge", "Ge", "Ge", "Ge", "Ge", "Ge", "Ge", "Ge", "Ge", "Ge", "Ge", "Ge", "Ge", "Ge", "Ge", "Ge", "Ge", "Ge", "Ge", "Ge", "Ge", "Ge", "Ge", "Ge", "Ge", "Ge", "Ge", "Ge", "Ge", "Ge", "Ge", "Ge", "Ge", "Ge", "Ge", "Ge", "Ge", "Ge", "O", "Ge", "Ge", "Ge", "Ge", "Ge", "Ge", "Ge", "Ge", "O", "O", "O", "O", "O", "O", "O", "O", "O", "O", "O", "O", "O", "O", "O", "O", "Os", "Os", "Os", "Os", "Os", "Os", "Os", "Os", "O", "O", "O", "O", "O", "O", "O", "O", "O", "O", "O", "O", "O", "O", "O", "O", "Os", "Os", "Os", "Os", "Os", "Os", "Os", "Os", "O", "O", "O", "O", "O", "O", "O", "O", "O", "O", "O", "O", "O", "O", "O", "O", "Os", "Os", "Os", "Os", "Os", "Os", "Os", "Os", "O", "O", "O", "O", "O", "O", "O", "O"], "cartesian_positions_angstrom": [[-6.587, 5.076, -14.6], [-3.871, 4.628, -14.592], [-8.062, 0.711, -14.581], [-2.411, 8.992, -14.589], [-5.397, 0.247, -14.6], [-1.534, 3.372, -14.574], [-6.958, -4.037, -14.558], [-3.084, -1.002, -14.63], [-6.558, 1.576, -13.737], [-6.31, -5.677, -13.73], [-3.295, 2.976, -13.743], [-1.786, 7.366, -13.728], [-5.034, 5.993, -13.769], [-4.798, -1.439, -13.739], [-8.062, -2.649, -13.669], [-1.576, -0.061, -13.766], [-5.102, 2.667, -12.924], [-4.039, -3.012, -13.164], [-7.485, 3.174, -12.824], [-3.412, 6.652, -12.876], [-6.402, -2.123, -12.78], [-2.569, 1.381, -13.208], [0.062, 0.582, -12.826], [-0.869, 5.912, -12.707], [-6.742, 0.736, -11.97], [-4.383, -0.596, -12.134], [-8.162, -3.389, -11.7], [-2.859, 3.748, -11.912], [-5.835, -4.97, -11.876], [-1.687, -0.91, -11.921], [-6.091, 3.752, -11.799], [-1.444, 8.217, -11.804], [-5.112, 5.229, -11.823], [-6.359, -3.391, -11.276], [-8.158, 0.047, -11.27], [-3.238, 5.527, -11.297], [-2.023, 9.907, -11.274], [-1.632, 2.592, -11.041], [-3.262, -1.401, -10.983], [-6.263, 3.126, -10.214], [-3.272, 0.079, -9.961], [-6.048, -3.405, -8.676], [-4.079, 6.994, -8.863], [-3.998, -2.36, -7.759], [-8.063, -0.013, -8.681], [-2.022, 3.533, -8.682], [-10.043, 3.45, -8.647], [-6.018, 3.478, -8.461], [-3.905, 0.026, -8.303], [-8.065, -2.311, -7.807], [-2.079, 8.066, -7.85], [-8.052, 4.672, -7.841], [-3.989, 4.719, -7.808], [-6.036, 1.133, -7.797], [-1.935, 1.279, -7.706], [-8.027, -2.317, -5.325], [-2.007, 8.11, -5.325], [-6.02, 1.158, -5.325], [-8.027, 4.634, -5.325], [-2.007, 1.158, -5.325], [-4.013, 4.634, -5.325], [-4.013, -2.317, -5.325], [-6.02, -1.158, -4.506], [-8.027, 2.317, -4.506], [-4.013, 2.317, -4.506], [-6.02, 5.793, -4.506], [-8.027, -4.634, -4.506], [-2.007, 5.793, -4.506], [-2.007, -1.158, -4.506], [-6.02, -1.158, -2.048], [-8.027, 2.317, -2.048], [-4.013, 2.317, -2.048], [-6.02, 5.793, -2.048], [-8.027, -4.634, -2.048], [-2.007, 5.793, -2.048], [-2.007, -1.158, -2.048], [-4.013, 0.0, -1.229], [-6.02, 3.476, -1.229], [-2.007, 3.476, -1.229], [-4.013, 6.951, -1.229], [-6.02, -3.476, -1.229], [-8.027, 0.0, -1.229], [-2.007, 10.427, -1.229], [-4.013, 0.0, 1.229], [-6.02, 3.476, 1.229], [-2.007, 3.476, 1.229], [-4.013, 6.951, 1.229], [-6.02, -3.476, 1.229], [-8.027, 0.0, 1.229], [0.0, 0.0, 1.229], [-2.007, 1.158, 2.048], [-4.013, 4.634, 2.048], [-8.027, -2.317, 2.048], [-2.007, 8.11, 2.048], [-4.013, -2.317, 2.048], [-6.02, 1.158, 2.048], [-8.027, 4.634, 2.048], [-2.007, 1.158, 4.506], [-4.013, 4.634, 4.506], [-8.027, -2.317, 4.506], [-2.007, 8.11, 4.506], [-4.013, -2.317, 4.506], [-6.02, 1.158, 4.506], [-8.027, 4.634, 4.506], [-8.027, -4.634, 5.325], [-2.007, 5.793, 5.325], [-6.02, -1.158, 5.325], [-8.027, 2.317, 5.325], [-2.007, -1.158, 5.325], [-4.013, 2.317, 5.325], [-6.02, 5.793, 5.325], [-4.012, 2.354, 7.702], [-6.069, -1.194, 7.811], [-2.065, -1.223, 7.786], [-7.983, 2.321, 7.804], [-2.083, 5.791, 7.801], [-8.015, -4.672, 7.835], [-5.975, 5.684, 7.842], [-4.07, 0.062, 8.463], [-8.091, 0.014, 8.586], [-2.041, 10.34, 8.579], [-1.992, 3.436, 8.615], [-4.044, 6.934, 8.714], [-6.017, -3.518, 8.7], [-5.95, 3.329, 8.788], [-4.296, 0.407, 10.245], [-5.271, 1.775, 11.014], [-3.333, -1.552, 11.12], [-3.716, 5.91, 11.072], [-2.087, 2.865, 11.134], [-8.477, 0.116, 11.142], [-0.175, -0.014, 11.135], [-6.934, 4.641, 11.159], [-6.582, -2.795, 11.181], [-7.944, -1.548, 11.642], [-1.474, 1.202, 11.651], [-2.221, 6.942, 11.652], [-3.81, 2.65, 11.712], [-8.771, 4.391, 11.7], [-5.185, -1.821, 11.702], [-4.937, 7.149, 11.802], [-6.529, 2.963, 11.845], [-5.716, 0.833, 12.652], [-2.661, 9.519, 12.692], [-1.878, 3.758, 12.731], [-8.369, 1.119, 12.722], [-7.172, -3.555, 12.778], [-3.348, -0.633, 12.794], [-6.865, 5.456, 12.865], [-4.17, 5.153, 12.915], [-5.165, -0.902, 13.559], [-2.155, 7.766, 13.55], [-8.403, -2.178, 13.575], [-1.908, 0.446, 13.575], [-6.909, 2.165, 13.594], [-3.69, 3.436, 13.617], [-6.672, -5.282, 13.626], [-5.392, 6.502, 13.645], [-6.961, -1.161, 14.361], [-1.642, 6.09, 14.364], [-0.46, 1.443, 14.372], [-3.162, 1.735, 14.372], [-4.657, -2.579, 14.39], [-3.947, 7.527, 14.373], [-8.168, 3.465, 14.41], [-5.472, 3.158, 14.416], [-5.106, -0.006, 15.345], [-6.608, -4.378, 15.397], [-3.594, 4.3, 15.408], [-2.098, 8.662, 15.351], [-7.425, 1.405, 15.381], [-0.884, 4.039, 15.365], [-5.905, 5.77, 15.422], [-2.389, -0.309, 15.357], [-2.144, 5.362, 16.166], [-3.656, 1.005, 16.165], [-8.692, 2.734, 16.18], [-5.168, -3.324, 16.186], [-6.908, -0.285, 16.168], [-8.429, -4.626, 16.174], [-5.417, 4.052, 16.195], [-3.904, 8.411, 16.162], [-6.425, -1.99, 16.978], [-7.941, -6.344, 16.975], [-4.903, 2.347, 16.977], [-3.404, 6.702, 16.966], [-8.725, -0.57, 16.978], [-2.213, 2.038, 16.973], [-7.237, 3.77, 16.98], [-3.717, -2.286, 16.979], [-6.845, 0.599, 17.974], [-8.367, -3.747, 17.974], [-5.349, 4.937, 17.984], [-1.85, -1.148, 17.974], [-9.203, 2.007, 17.979], [-2.642, 4.635, 17.975], [-5.663, -4.069, 17.972], [-4.144, 0.287, 17.969], [-3.894, 5.972, 18.768], [-5.386, 1.623, 18.766], [-0.422, -0.122, 18.784], [-6.916, -2.739, 18.776], [-8.661, 0.309, 18.781], [-2.145, 2.927, 18.781], [-7.167, 4.655, 18.761], [-3.644, -1.4, 18.779], [-8.146, -1.385, 19.609], [-1.63, 1.236, 19.612], [-6.639, 2.961, 19.553], [-5.142, 7.317, 19.553], [-2.448, 6.983, 19.589], [-3.942, 2.64, 19.612], [-8.976, 4.351, 19.527], [-5.468, -1.684, 19.549]]}}], "notes_on_the_results": {"notes": ["at electron barriers under 0.28 eV the Fermi level is inside r²SCAN's own conduction band, whose electrons may hold the barrier up", "in 1 of its 2 cells the two crystals have mixed, so the interface isn't abrupt: the barrier there is that of the mixed layer found, and not of the contact's own crystal and face, and the interface energy includes the heat of that reaction, as far as this thin cell and short search let it go", "the search could add or remove atoms at the chemical potentials given, as if from a reservoir, and the interface energy includes what that gained; had the two crystals been their only source, with pure elements left over, the same cells would give −0.35 J/m², or less if those elements reacted in turn"]}, "run_times": ["structure search with the learned potential PET-MAD, 6 runs (213 to 274 atoms): 838 to 1,135 s each on 16 vCPUs (AMD EPYC, Intel Xeon).", "r²SCAN relaxation in our DFT code, 2 runs (213 to 214 atoms): 401 to 524 s each on 16 vCPUs (AMD EPYC).", "r²SCAN single point in our DFT code (213 atoms): 477 s on 60 vCPUs (AMD EPYC).", "r²SCAN single point in our DFT code (214 atoms): 265 s on 60 vCPUs (AMD EPYC)."]}